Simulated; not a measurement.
{"formula": "Cu2In", "space_group": "P6_3/mmc", "property": "pair of antisites", "of": {"defect": "Cu and In on each other's sites", "charge": 0}, "method": {"name": "r²SCAN supercell, relaxed in a fixed cell", "program": "dft", "known_error": "It wasn't checked against measurement; in our tests larger cells changed it by up to 0.52 eV, and may change it by more where the two atoms aren't neighbours or leave their sites."}, "notes": ["An element's sites are numbered in the order in which the structure lists them.", "The remaining notes are on the crystal's structure and ground state.", "A real form can lie above another if it is made at high pressure or temperature. DFT can also misrank two forms, as r²SCAN puts rutile above anatase, and hcp Co above bcc."], "caution": "The crystal's structure or ground state is in some doubt; see the notes after the results.", "structure": {"cell": {"a": 4.405, "c": 5.31}, "sites": [["Cu", "2a", 0, 0, 0], ["Cu", "2c", "1/3", "2/3", 0.25], ["In", "2d", "1/3", "2/3", 0.75]], "relaxed_in": "r²SCAN", "starting_structure": "a calculated one from the Materials Project"}, "values": {"energy_to_exchange_two_nearby_atoms_eV": null}, "ground_state": {"method": "r²SCAN", "program": "dft", "energy_above_hull_meV_per_atom": 105, "magnetic_order": "none"}, "notes_on_the_results": {"notes": ["Its energy isn't settled. One Cu lies 5.1 Å away, about as far as the supercell reaches, yet its bond to one Cu, which is 5.1 Å from the defect, goes from 3.52 to 3.20 Å. So the distortion may be that of the defect and its copies together, and a lone one's may differ. The crystal itself has a lower form, into which the defect lets it relax. With both atoms back on their own sites, the supercell of 48 atoms relaxes to 26 meV per atom under the crystal, or 1.25 eV in all. There Cu has moved furthest, by 0.95 Å, and to within 0.1 Å the space group is P-1. In a supercell of 48 atoms that repeats every 9.3 Å, the calculation gave −0.02 eV for the exchange of Cu1–In (2.87 Å). The swap is set against the supercell relaxed without it, which lies 1.25 eV under the undistorted crystal. A lone swap's energy in this crystal may be very different, so nothing here counts as a value. A learned potential (PET-OMat) finds the crystal itself ready to distort, as DFT does, so DFT started from the undistorted crystal. Other minima weren't looked for, and one may be lower.", "The remaining notes are on the crystal's structure and ground state.", "Another structure of this formula, one from Alexandria in space group Fd-3m, lies 102 meV per atom below the crystal."]}, "run_times": {"this_property": ["The learned potential PET-OMat, relaxations of a supercell with an antisite pair (48 atoms, 3 defect positions): 23 s on 16 vCPUs (Intel Xeon).", "r²SCAN relaxation in a fixed cell, 4 runs (48 atoms, 3×3×3 k-mesh): from 1.8 min (10 steps) to 3.5 min (12 steps) on 16 vCPUs (AMD EPYC), summing to 9.0 min.", "r²SCAN single point, 9 runs (48 atoms): from 65 s (3×3×3 k-mesh, spin-polarised) to 4.7 min (192 k-points) on 16 vCPUs (AMD EPYC), summing to 19 min.", "r²SCAN single point, 2 runs (6 atoms): 8 s (216 k-points) and 24 s (1,536 k-points) on 4 vCPUs (AMD EPYC).", "Together these used 7.6 vCPU-hours.", "Its runs, timed or not, include those on the perfect crystal."]}}